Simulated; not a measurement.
{"material": "Ag₃Sb on 4H-SiC(000-1)", "family": "contacts to silicon carbide", "design": {"semiconductor": "4H-SiC", "face": "(000-1)", "contact": "Ag3Sb"}, "name": "Ag₃Sb on 4H-SiC(000-1)", "semiconductor": "4H-SiC", "semiconductor_face": "(000-1)", "contact": "Ag3Sb", "contact_structure": "relaxed from COD 1510041", "contact_space_group": "Pmmn", "spin": "none, so any magnetic order is left out", "terminating_element": null, "segregated_element": null, "method": "Periodic cells of alternating semiconductor and contact, each with two interfaces and its own orientation of the contact, which takes the strain. The learned potential PET-MAD chose each cell's endings and arrangement. Our DFT code then relaxed all but the semiconductor's middle in r²SCAN (PAW, 480 eV). A barrier joins r²SCAN's Fermi level to the bulk's HSE06 band edges through the electrostatic potential in that middle, with spin–orbit coupling in the valence edge. It is the named face's, and the interface energy is the mean of that face's and the opposite one's. The interface energy is against the bulk semiconductor and the strained contact, whose strain energy is the learned potential's, at the chemical potentials given, which are in the middle of any range that is left free, and against the pure element for any added atoms. That with no reservoir has each cell at the potentials that favour it least, of those that the two crystals allow. A relaxation has settled once its forces are under 0.12 eV/Å and the next step promises under 0.03 eV, or once they are under 0.35 eV/Å and two steps have gained under 0.03 eV.", "check_against_measurements": {"summary": "This method failed its comparison with measurements on such contacts. Against 8 published barriers of cleanly laid or reacted contacts on bare 6H-SiC, it was 0.39 eV off (root mean square), and 0.18 eV too high on average. Seven more, on oxygen-covered 3C-SiC, were 0.71 eV too low. Over all 15, the difference between two contacts was 0.51 eV off, which is worse than the 0.41 eV of predicting none, and had the right sign in only 12 of 23 pairs that differ by 0.2 eV or more. Most compounds, and interface energies, are unchecked. The calculated gaps are 0.11 to 0.14 eV under the measured ones in Hara's thesis (Kyoto University). So these values are this method's, and aren't known to be a real contact's.", "properties": {}}, "notes": ["on this polar face the barrier is rough, as the potential's slope in the semiconductor's middle is followed in a straight line to the face", "every interface is clean and at 0 K; the search lets the outer 3 to 4 Å of each crystal mix, which for a reactive metal can take up most or all of the contact, as that may be only 11 Å thick", "the search is short and can miss the lowest arrangement, and the barriers have no image lowering or band bending", "the k-mesh is shifted to leave out the zone's centre, so states at a band's very edge aren't sampled; a negative barrier means that the Fermi level lies in the band, and its size is rough", "VASP supplied the band edges' small steps from the k-mesh to the true extrema, and the spin–orbit shift", "the search could add or remove outer atoms, so the element that meets the contact needn't be the one that usually ends this face"], "caution": "Some of these results are doubtful; see the notes after them.", "electron_barrier_eV": 2.84, "hole_barrier_eV": 0.3, "hse06_band_gap_eV": 3.14, "interface_energy_J_per_m2": 1.88, "interface_energy_with_no_reservoir_J_per_m2": 1.95, "values_are": "means over the cells", "cells_without_a_result": 0, "barrier_standard_error_eV": 0.19, "barrier_standard_error_is": "from the 0.27 eV by which such a contact's cells usually scatter", "chemical_potentials_against_the_elements_eV": {"Si": -0.36, "C": -0.36, "Ag": 0.04, "Sb": 0.04}, "cells": [{"contact_face": "(100)", "contact_strains_percent": [2.6, 0.2], "area_angstrom2": 32.8, "formula": "C36Ag21Sb7Si36", "electron_barrier_eV": 2.93, "hole_barrier_eV": 0.2, "interface_energy_J_per_m2": 1.77, "rough_electron_barrier_at_the_opposite_face_eV": 1.63, "k_mesh": [6, 4, 1], "largest_force_eV_per_angstrom": 0.118, "relaxation_settled": true, "thickest_mixed_layer_angstrom": 0.0, "contact_atoms": 28, "contact_atoms_over_3.6_angstrom_from_the_semiconductors": 20, "structure_from_the_learned_potential": {"lattice_angstrom": [[4.614, 2.664, 0.0], [-3.076, 5.327, 0.0], [-1.539, 0.866, 39.751]], "species": ["Sb", "Ag", "Ag", "Ag", "Ag", "Ag", "Ag", "Sb", "Si", "Si", "Si", "Si", "C", "C", "C", "C", "Si", "Si", "Si", "Si", "C", "C", "C", "C", "Si", "Si", "Si", "Si", "C", "C", "C", "C", "Si", "Si", "Si", "Si", "C", "C", "C", "C", "Si", "Si", "Si", "Si", "C", "C", "C", "C", "Si", "Si", "Si", "Si", "C", "C", "C", "C", "Si", "Si", "Si", "Si", "C", "C", "C", "C", "Si", "Si", "Si", "Si", "C", "C", "C", "C", "Si", "Si", "Si", "Si", "C", "C", "C", "C", "Sb", "Ag", "Ag", "Ag", "Ag", "Ag", "Sb", "Ag", "Ag", "Ag", "Ag", "Sb", "Ag", "Ag", "Ag", "Sb", "Ag", "Ag", "Ag", "Sb"], "cartesian_positions_angstrom": [[0.068, 3.606, -15.342], [-1.445, 6.287, -15.337], [1.528, 6.203, -15.308], [3.049, 3.574, -15.309], [-1.506, 2.694, -12.934], [1.556, 2.714, -12.936], [0.037, 5.34, -12.937], [-3.055, 5.355, -12.952], [1.536, 2.673, -10.421], [0.004, 5.325, -10.422], [-1.533, 2.67, -10.414], [-3.076, 5.33, -10.334], [-1.533, 6.221, -9.773], [0.0, 3.555, -9.763], [3.074, 3.557, -9.766], [1.538, 6.215, -9.766], [0.0, 3.553, -7.879], [-1.535, 6.22, -7.874], [3.075, 3.556, -7.871], [1.54, 6.216, -7.871], [0.001, 1.778, -7.255], [-1.537, 4.443, -7.256], [0.001, 7.106, -7.256], [1.537, 4.441, -7.254], [0.0, 7.105, -5.355], [0.0, 1.778, -5.356], [1.538, 4.442, -5.354], [-1.537, 4.442, -5.356], [1.538, 6.218, -4.724], [1.538, 0.89, -4.724], [3.076, 3.553, -4.724], [0.0, 3.553, -4.724], [1.538, 6.215, -2.832], [1.538, 0.888, -2.832], [3.076, 3.552, -2.832], [0.0, 3.552, -2.832], [3.076, 5.327, -2.209], [0.0, 5.327, -2.209], [0.0, 0.0, -2.209], [1.538, 2.664, -2.209], [3.076, 5.327, -0.315], [0.0, 5.327, -0.315], [0.0, 0.0, -0.315], [1.538, 2.664, -0.315], [1.538, 6.215, 0.315], [1.538, 0.888, 0.315], [3.076, 3.552, 0.315], [0.0, 3.552, 0.315], [1.538, 6.215, 2.203], [1.538, 0.888, 2.203], [3.076, 3.552, 2.203], [0.0, 3.552, 2.203], [0.0, 7.103, 2.826], [0.0, 1.776, 2.826], [1.538, 4.44, 2.826], [-1.538, 4.44, 2.826], [0.0, 7.102, 4.734], [0.001, 1.775, 4.734], [1.536, 4.439, 4.734], [-1.538, 4.439, 4.735], [1.538, 6.214, 5.353], [1.537, 0.887, 5.353], [3.076, 3.551, 5.35], [-0.001, 3.55, 5.353], [3.076, 3.549, 7.259], [0.0, 3.552, 7.268], [-1.536, 6.211, 7.267], [1.533, 6.21, 7.268], [-0.002, 5.324, 7.859], [1.542, 2.663, 7.857], [3.075, 5.32, 7.86], [4.61, 2.662, 7.86], [1.508, 2.642, 9.792], [-1.539, 2.691, 9.797], [-3.049, 5.306, 9.797], [0.001, 5.324, 9.82], [3.072, 3.546, 10.34], [0.001, 3.547, 10.344], [1.536, 6.21, 10.345], [1.537, 0.885, 10.344], [3.097, 3.56, 12.524], [1.551, 6.22, 12.563], [1.562, 0.907, 12.563], [0.032, 3.558, 12.564], [3.079, 1.728, 14.896], [1.504, 4.463, 14.895], [-1.498, 4.46, 14.892], [0.13, 1.85, 14.921], [0.076, 3.6, 17.303], [1.621, 0.923, 17.304], [1.544, 6.214, 17.312], [3.073, 3.542, 17.23], [1.545, 4.434, 19.665], [0.07, 1.814, 19.667], [3.078, 1.777, 19.666], [-1.465, 4.476, 19.664], [0.084, 3.592, 22.037], [1.618, 0.932, 22.037], [1.544, 6.212, 22.04], [3.07, 3.538, 22.063]]}, "structure_relaxed_in_r2scan": {"lattice_angstrom": [[4.614, 2.664, 0.0], [-3.076, 5.327, 0.0], [-1.51, 0.891, 39.762]], "species": ["Sb", "Ag", "Ag", "Ag", "Ag", "Ag", "Ag", "Sb", "Si", "Si", "Si", "Si", "C", "C", "C", "C", "Si", "Si", "Si", "Si", "C", "C", "C", "C", "Si", "Si", "Si", "Si", "C", "C", "C", "C", "Si", "Si", "Si", "Si", "C", "C", "C", "C", "Si", "Si", "Si", "Si", "C", "C", "C", "C", "Si", "Si", "Si", "Si", "C", "C", "C", "C", "Si", "Si", "Si", "Si", "C", "C", "C", "C", "Si", "Si", "Si", "Si", "C", "C", "C", "C", "Si", "Si", "Si", "Si", "C", "C", "C", "C", "Sb", "Ag", "Ag", "Ag", "Ag", "Ag", "Sb", "Ag", "Ag", "Ag", "Ag", "Sb", "Ag", "Ag", "Ag", "Sb", "Ag", "Ag", "Ag", "Sb"], "cartesian_positions_angstrom": [[0.009, 3.564, -15.323], [-1.463, 6.266, -15.294], [1.509, 6.199, -15.334], [3.041, 3.548, -15.334], [-1.427, 2.733, -12.895], [1.535, 2.759, -12.914], [0.075, 5.285, -12.914], [-3.188, 5.269, -12.977], [1.523, 2.686, -10.426], [0.01, 5.307, -10.426], [-1.521, 2.675, -10.406], [-3.08, 5.327, -10.33], [-1.53, 6.222, -9.808], [0.002, 3.555, -9.738], [3.075, 3.557, -9.776], [1.541, 6.215, -9.776], [-0.001, 3.553, -7.866], [-1.533, 6.22, -7.884], [3.076, 3.557, -7.874], [1.541, 6.216, -7.874], [0.003, 1.774, -7.253], [-1.54, 4.446, -7.253], [-0.0, 7.105, -7.259], [1.539, 4.442, -7.252], [-0.002, 7.103, -5.355], [0.001, 1.774, -5.353], [1.539, 4.441, -5.352], [-1.54, 4.442, -5.354], [1.537, 6.217, -4.727], [1.539, 0.889, -4.726], [3.076, 3.552, -4.727], [0.0, 3.553, -4.729], [1.538, 6.215, -2.832], [1.538, 0.888, -2.832], [3.076, 3.552, -2.832], [0.0, 3.552, -2.832], [3.076, 5.327, -2.209], [0.0, 5.327, -2.209], [0.0, 0.0, -2.209], [1.538, 2.664, -2.209], [3.076, 5.327, -0.315], [0.0, 5.327, -0.315], [0.0, 0.0, -0.315], [1.538, 2.664, -0.315], [1.538, 6.215, 0.315], [1.538, 0.888, 0.315], [3.076, 3.552, 0.315], [0.0, 3.552, 0.315], [1.538, 6.215, 2.203], [1.538, 0.888, 2.203], [3.076, 3.552, 2.203], [0.0, 3.552, 2.203], [0.0, 7.103, 2.826], [0.0, 1.776, 2.826], [1.538, 4.44, 2.826], [-1.538, 4.44, 2.826], [-0.002, 7.102, 4.728], [-0.002, 1.774, 4.728], [1.536, 4.438, 4.728], [-1.54, 4.438, 4.728], [1.537, 6.214, 5.352], [1.537, 0.886, 5.353], [3.074, 3.55, 5.352], [-0.002, 3.55, 5.353], [3.073, 3.549, 7.248], [-0.002, 3.552, 7.253], [-1.538, 6.212, 7.253], [1.532, 6.211, 7.251], [-0.0, 5.326, 7.864], [1.536, 2.662, 7.863], [3.074, 5.322, 7.861], [4.609, 2.664, 7.861], [1.512, 2.647, 9.778], [-1.542, 2.685, 9.776], [-3.058, 5.311, 9.776], [-0.007, 5.322, 9.795], [3.069, 3.546, 10.338], [-0.005, 3.548, 10.339], [1.531, 6.21, 10.329], [1.533, 0.883, 10.339], [3.051, 3.535, 12.503], [1.646, 6.276, 12.533], [1.594, 0.899, 12.547], [0.039, 3.591, 12.547], [3.077, 1.756, 14.904], [1.524, 4.446, 14.903], [-1.519, 4.447, 14.864], [0.141, 1.854, 14.918], [0.079, 3.63, 17.302], [1.648, 0.911, 17.302], [1.545, 6.216, 17.302], [3.136, 3.582, 17.216], [1.552, 4.416, 19.671], [0.097, 1.827, 19.665], [3.067, 1.792, 19.671], [-1.503, 4.455, 19.663], [0.08, 3.612, 22.053], [1.636, 0.919, 22.053], [1.538, 6.21, 22.059], [3.136, 3.581, 22.042]]}}, {"contact_face": "(010)", "contact_strains_percent": [0.2, -5.5], "area_angstrom2": 49.2, "formula": "C48Ag31Sb10Si50", "electron_barrier_eV": 2.75, "hole_barrier_eV": 0.39, "interface_energy_J_per_m2": 2.0, "rough_electron_barrier_at_the_opposite_face_eV": 1.38, "k_mesh": [6, 4, 1], "largest_force_eV_per_angstrom": 0.026, "relaxation_settled": true, "thickest_mixed_layer_angstrom": 0.0, "contact_atoms": 41, "contact_atoms_over_3.6_angstrom_from_the_semiconductors": 29, "structure_from_the_learned_potential": {"lattice_angstrom": [[4.614, 2.664, 0.0], [-4.614, 7.991, 0.0], [-1.045, -0.364, 37.783]], "species": ["Ag", "Ag", "Ag", "Ag", "Ag", "Ag", "Ag", "Sb", "Sb", "Ag", "Si", "Si", "Si", "Si", "Si", "Si", "C", "C", "C", "C", "C", "C", "Si", "Si", "Si", "Si", "Si", "Si", "C", "C", "C", "C", "C", "C", "Si", "Si", "Si", "Si", "Si", "Si", "C", "C", "C", "C", "C", "C", "Si", "Si", "Si", "Si", "Si", "Si", "C", "C", "C", "C", "C", "C", "Si", "Si", "Si", "Si", "Si", "Si", "C", "C", "C", "C", "C", "C", "Si", "Si", "Si", "Si", "Si", "Si", "C", "C", "C", "C", "C", "C", "Si", "Si", "Si", "Si", "Si", "Si", "C", "C", "C", "C", "C", "C", "Si", "Si", "Si", "Si", "Si", "Si", "C", "C", "C", "C", "C", "C", "Si", "Si", "Sb", "Ag", "Ag", "Ag", "Sb", "Ag", "Ag", "Ag", "Ag", "Ag", "Ag", "Sb", "Sb", "Ag", "Ag", "Ag", "Ag", "Ag", "Ag", "Sb", "Sb", "Ag", "Ag", "Ag", "Ag", "Ag", "Ag", "Sb", "Sb", "Ag", "Ag"], "cartesian_positions_angstrom": [[2.806, 2.221, -15.293], [0.552, 6.378, -15.216], [0.139, 3.345, -15.271], [-2.378, 7.2, -15.225], [0.12, 0.15, -12.993], [1.516, 8.039, -12.992], [2.924, 5.214, -13.009], [-1.41, 8.381, -12.949], [-0.175, 5.029, -12.929], [1.491, 2.709, -12.862], [-3.08, 5.338, -10.446], [0.01, 0.023, -10.417], [3.071, 5.308, -10.428], [1.538, 2.664, -10.376], [-1.534, 8.016, -10.342], [0.003, 5.318, -10.345], [-1.539, 6.224, -9.787], [1.54, 6.221, -9.79], [0.012, 8.895, -9.772], [3.078, 3.548, -9.761], [-3.074, 8.883, -9.745], [-0.012, 3.54, -9.758], [0.003, 8.886, -7.874], [1.541, 6.219, -7.883], [-1.54, 6.22, -7.872], [3.078, 3.552, -7.871], [-3.077, 8.882, -7.856], [-0.002, 3.548, -7.864], [0.001, 7.106, -7.265], [1.537, 4.443, -7.26], [-1.536, 9.769, -7.251], [-1.54, 4.444, -7.262], [-3.075, 7.104, -7.253], [-0.002, 1.777, -7.248], [-1.536, 9.769, -5.352], [-0.001, 1.778, -5.35], [0.001, 7.105, -5.358], [-3.073, 7.104, -5.351], [1.538, 4.442, -5.356], [-1.539, 4.441, -5.356], [0.002, 8.88, -4.726], [1.538, 0.889, -4.725], [1.538, 6.216, -4.728], [-1.536, 6.215, -4.727], [3.075, 3.554, -4.725], [-0.001, 3.554, -4.727], [0.0, 8.879, -2.832], [1.538, 0.888, -2.832], [1.538, 6.215, -2.832], [-1.538, 6.215, -2.832], [3.076, 3.552, -2.832], [0.0, 3.552, -2.832], [-3.076, 5.327, -2.209], [-1.538, 7.991, -2.209], [-1.538, 2.664, -2.209], [0.0, 5.327, -2.209], [0.0, 0.0, -2.209], [1.538, 2.664, -2.209], [-3.076, 5.327, -0.315], [-1.538, 7.991, -0.315], [-1.538, 2.664, -0.315], [0.0, 5.327, -0.315], [0.0, 0.0, -0.315], [1.538, 2.664, -0.315], [0.0, 8.879, 0.315], [1.538, 0.888, 0.315], [1.538, 6.215, 0.315], [-1.538, 6.215, 0.315], [3.076, 3.552, 0.315], [0.0, 3.552, 0.315], [0.0, 8.879, 2.203], [1.538, 0.888, 2.203], [1.538, 6.215, 2.203], [-1.538, 6.215, 2.203], [3.076, 3.552, 2.203], [0.0, 3.552, 2.203], [-1.538, 9.767, 2.826], [0.0, 1.776, 2.826], [0.0, 7.103, 2.826], [-3.076, 7.103, 2.826], [1.538, 4.44, 2.826], [-1.538, 4.44, 2.826], [-1.544, 9.779, 4.727], [-0.008, 1.784, 4.74], [0.008, 7.092, 4.727], [-3.069, 7.106, 4.716], [1.535, 4.437, 4.751], [-1.534, 4.427, 4.74], [0.004, 8.881, 5.323], [1.536, 0.883, 5.335], [1.536, 6.22, 5.373], [-1.543, 6.214, 5.335], [3.079, 3.547, 5.373], [-0.001, 3.55, 5.364], [0.009, 8.882, 7.197], [1.542, 0.923, 7.235], [-1.505, 6.197, 7.234], [3.046, 3.564, 7.327], [1.536, 6.179, 7.328], [-0.006, 3.545, 7.333], [-1.524, 7.996, 7.781], [-0.018, 5.328, 7.854], [1.533, 2.645, 7.854], [-1.538, 2.661, 7.862], [-4.599, 7.975, 7.853], [-3.081, 5.344, 7.855], [-4.321, 7.765, 9.69], [-3.125, 5.69, 9.692], [-1.476, 8.02, 9.97], [-1.584, 2.634, 10.058], [-0.371, 5.352, 10.084], [1.381, 2.327, 10.086], [1.263, 4.278, 12.047], [1.743, 7.181, 11.815], [4.013, 3.241, 11.812], [1.715, 1.71, 13.155], [-0.736, 5.952, 13.163], [-1.02, 2.96, 13.394], [-3.366, 6.933, 13.264], [-3.045, 4.538, 14.766], [-0.668, 0.416, 14.76], [-1.182, 8.194, 14.784], [1.144, 4.207, 14.929], [-0.817, 5.76, 16.369], [1.501, 1.733, 16.36], [-3.419, 6.897, 16.462], [-1.129, 2.898, 16.424], [-1.125, 8.228, 17.887], [1.189, 4.232, 17.861], [-2.956, 4.512, 18.093], [-0.65, 0.495, 18.079], [-3.271, 6.986, 19.532], [-0.961, 2.977, 19.483], [-0.631, 5.815, 19.509], [1.636, 1.843, 19.473], [-2.913, 4.501, 21.13], [-0.635, 0.534, 21.188], [-1.048, 8.272, 20.968], [1.29, 4.289, 21.128]]}, "structure_relaxed_in_r2scan": {"lattice_angstrom": [[4.614, 2.664, 0.0], [-4.614, 7.991, 0.0], [-1.147, -0.368, 37.796]], "species": ["Ag", "Ag", "Ag", "Ag", "Ag", "Ag", "Ag", "Sb", "Sb", "Ag", "Si", "Si", "Si", "Si", "Si", "Si", "C", "C", "C", "C", "C", "C", "Si", "Si", "Si", "Si", "Si", "Si", "C", "C", "C", "C", "C", "C", "Si", "Si", "Si", "Si", "Si", "Si", "C", "C", "C", "C", "C", "C", "Si", "Si", "Si", "Si", "Si", "Si", "C", "C", "C", "C", "C", "C", "Si", "Si", "Si", "Si", "Si", "Si", "C", "C", "C", "C", "C", "C", "Si", "Si", "Si", "Si", "Si", "Si", "C", "C", "C", "C", "C", "C", "Si", "Si", "Si", "Si", "Si", "Si", "C", "C", "C", "C", "C", "C", "Si", "Si", "Si", "Si", "Si", "Si", "C", "C", "C", "C", "C", "C", "Si", "Si", "Sb", "Ag", "Ag", "Ag", "Sb", "Ag", "Ag", "Ag", "Ag", "Ag", "Ag", "Sb", "Sb", "Ag", "Ag", "Ag", "Ag", "Ag", "Ag", "Sb", "Sb", "Ag", "Ag", "Ag", "Ag", "Ag", "Ag", "Sb", "Sb", "Ag", "Ag"], "cartesian_positions_angstrom": [[2.865, 2.234, -15.271], [0.65, 6.387, -15.246], [0.206, 3.37, -15.289], [-2.269, 7.199, -15.261], [0.101, 0.088, -12.966], [1.499, 8.005, -12.97], [3.0, 5.296, -12.988], [-1.575, 8.386, -12.903], [-0.023, 5.089, -12.93], [1.529, 2.752, -12.862], [-3.094, 5.326, -10.446], [-0.001, 0.006, -10.41], [3.066, 5.308, -10.439], [1.528, 2.659, -10.382], [-1.551, 8.013, -10.324], [-0.004, 5.319, -10.339], [-1.551, 6.218, -9.79], [1.537, 6.214, -9.788], [-0.001, 8.884, -9.773], [3.069, 3.543, -9.775], [-3.093, 8.88, -9.741], [-0.02, 3.543, -9.761], [-0.001, 8.882, -7.871], [1.537, 6.214, -7.883], [-1.547, 6.215, -7.873], [3.069, 3.547, -7.878], [-3.088, 8.881, -7.856], [-0.011, 3.545, -7.87], [-0.004, 7.101, -7.26], [1.53, 4.437, -7.259], [-1.542, 9.765, -7.249], [-1.546, 4.441, -7.256], [-3.08, 7.102, -7.249], [-0.011, 1.774, -7.246], [-1.539, 9.767, -5.351], [-0.006, 1.776, -5.349], [-0.003, 7.102, -5.356], [-3.078, 7.102, -5.35], [1.535, 4.44, -5.356], [-1.542, 4.44, -5.353], [-0.002, 8.878, -4.726], [1.535, 0.888, -4.727], [1.535, 6.215, -4.728], [-1.54, 6.215, -4.727], [3.072, 3.551, -4.726], [-0.003, 3.553, -4.728], [0.0, 8.879, -2.832], [1.538, 0.888, -2.832], [1.538, 6.215, -2.832], [-1.538, 6.215, -2.832], [3.076, 3.552, -2.832], [0.0, 3.552, -2.832], [-3.076, 5.327, -2.209], [-1.538, 7.991, -2.209], [-1.538, 2.664, -2.209], [0.0, 5.327, -2.209], [0.0, 0.0, -2.209], [1.538, 2.664, -2.209], [-3.076, 5.327, -0.315], [-1.538, 7.991, -0.315], [-1.538, 2.664, -0.315], [0.0, 5.327, -0.315], [0.0, 0.0, -0.315], [1.538, 2.664, -0.315], [0.0, 8.879, 0.315], [1.538, 0.888, 0.315], [1.538, 6.215, 0.315], [-1.538, 6.215, 0.315], [3.076, 3.552, 0.315], [0.0, 3.552, 0.315], [0.0, 8.879, 2.203], [1.538, 0.888, 2.203], [1.538, 6.215, 2.203], [-1.538, 6.215, 2.203], [3.076, 3.552, 2.203], [0.0, 3.552, 2.203], [-1.538, 9.767, 2.826], [0.0, 1.776, 2.826], [0.0, 7.103, 2.826], [-3.076, 7.103, 2.826], [1.538, 4.44, 2.826], [-1.538, 4.44, 2.826], [-1.54, 9.778, 4.72], [-0.005, 1.785, 4.733], [0.009, 7.096, 4.72], [-3.069, 7.107, 4.71], [1.539, 4.44, 4.744], [-1.532, 4.43, 4.734], [0.006, 8.882, 5.323], [1.539, 0.886, 5.332], [1.539, 6.223, 5.369], [-1.54, 6.217, 5.332], [3.083, 3.548, 5.369], [0.005, 3.554, 5.366], [0.014, 8.886, 7.187], [1.547, 0.924, 7.214], [-1.502, 6.204, 7.215], [3.055, 3.568, 7.3], [1.543, 6.188, 7.3], [0.002, 3.552, 7.316], [-1.52, 8.001, 7.774], [-0.01, 5.335, 7.842], [1.54, 2.651, 7.842], [-1.532, 2.666, 7.843], [-4.592, 7.981, 7.85], [-3.073, 5.35, 7.851], [-4.326, 7.864, 9.683], [-3.04, 5.638, 9.684], [-1.49, 8.019, 9.936], [-1.622, 2.611, 10.031], [-0.375, 5.369, 10.064], [1.387, 2.318, 10.066], [1.221, 4.258, 12.024], [1.64, 7.132, 11.83], [3.927, 3.173, 11.829], [1.621, 1.681, 13.131], [-0.808, 5.884, 13.13], [-1.035, 2.954, 13.439], [-3.422, 6.891, 13.31], [-3.07, 4.489, 14.821], [-0.7, 0.413, 14.794], [-1.174, 8.2, 14.702], [1.156, 4.197, 14.947], [-0.797, 5.78, 16.377], [1.539, 1.727, 16.397], [-3.37, 6.924, 16.414], [-1.07, 2.915, 16.447], [-1.121, 8.232, 17.926], [1.209, 4.244, 17.889], [-2.947, 4.552, 18.07], [-0.613, 0.483, 18.079], [-3.242, 7.011, 19.574], [-0.948, 2.982, 19.497], [-0.629, 5.815, 19.518], [1.637, 1.848, 19.501], [-2.909, 4.496, 21.115], [-0.669, 0.52, 21.2], [-1.047, 8.293, 21.036], [1.282, 4.285, 21.175]]}}], "notes_on_the_results": {"notes": ["at hole barriers under 0.48 eV the Fermi level is inside r²SCAN's own valence band, whose holes may hold the barrier up", "the search could add or remove atoms at the chemical potentials given, as if from a reservoir, and the interface energy includes what that gained; had the two crystals been their only source, with pure elements left over, the same cells would give 1.95 J/m², or less if those elements reacted in turn"]}, "run_times": ["structure search with the learned potential PET-MAD, 2 runs (100 to 139 atoms): 536 to 588 s each on 16 vCPUs (AMD EPYC).", "r²SCAN relaxation in our DFT code, 2 runs (100 to 139 atoms): 135 to 245 s each on 16 vCPUs (Intel Xeon).", "r²SCAN single point in our DFT code (100 atoms): 203 s on 16 vCPUs (Intel Xeon).", "r²SCAN single point in our DFT code (139 atoms): 214 s on 16 vCPUs (AMD EPYC)."]}